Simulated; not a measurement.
{"material": "amorphous Sn₀.₈Zr₀.₂O₂ on monolayer MoSe₂", "family": "amorphous insulators on monolayer channels", "design": {"channel": "MoSe2", "host": "Sn", "guest": "Zr", "share": 0.2, "nitrogen": 0}, "what": "one periodic stack of amorphous Sn₀.₈Zr₀.₂O₂ and monolayer MoSe₂, with two interfaces", "formula": "Mo12Sn36Zr9H8O94Se24", "method": "A stack is periodic, with one perfect trigonal prismatic sheet of 12 formula units between the two faces of a film of the insulator. The film was melted and quenched alone by the learned potential PET-MAD, with every mass set to 25 u, and four hydrogens on each face, which extra anions balance (two H₂O in an oxide). Restraints kept it within 21 Å, the anions apart, and each hydrogen on an anion near its face. That potential, with D3's dispersion, laid the sheet on the film and set the stack's height. Then r²SCAN+rVV10 relaxed its atoms for up to about eight steps at Γ, and r²SCAN at one other k-point lined up the sheet and the film's middle by the potentials at their atoms. The insulator's edges are medians over 6 cells of the glass alone, which PET-MAD quenched and r²SCAN relaxed. They are from PBE0 with 1/ε∞ of exact exchange, in one snapshot of PET-MAD's zero-point and 300 K vibrations. The sheet is cut from the 2H crystal, as r²SCAN+rVV10 relaxes that. Its edges are the free sheet's in HSE06, each moved as spin–orbit coupling moves r²SCAN's. The code is our DFT code, but for the crystal, the spin–orbit shifts and the glass's ε∞, which are VASP's.", "check_against_measurements": {"summary": "This method failed its check, against 20 barriers for holes by photoemission on MoS₂ and WS₂ of one or more layers. A change of insulator was 1.31 eV off (root mean square), where 0.5 was allowed and predicting no change gives 1.28. The values were 1.0 eV off, and the worst, one each of TiO₂ and ZnO, 2.5 eV. Three changes of channel on silica were 0.95 eV off, against 0.57. Six conduction edges by internal photoemission were from 0.4 eV too low to 1.4 eV too high. These figures are from before hydrogen was tethered to the anions in the melt. The channel's gap, which the barrier for electrons subtracts, is unchecked, as are the density, the permittivity and the bonds.", "properties": {}}, "caveats": ["The barriers rest on the dipoles of the film's faces, which the potential and the assumed amount of hydrogen set, and the standard errors leave that out. The potential feels no long-range field, and nothing keeps a film unpolarised. So a stack's barriers are for the film's middle, between faces whose own can differ by 2 eV. An insulator that is grown on a sheet may meet it quite differently, and its screening of the sheet's gap isn't included.", "A stack has a gap if r²SCAN gives it over 0.3 eV at its one k-point. The others are averaged in, and the mean is unsound if they are the majority.", "By our own rule, a cell is partly crystallised if its cations' strongest Bragg peak is over half a perfect crystal's. Glassy ones have 0.15 to 0.4 of it, and some lie between.", "The hybrid's gaps of these glasses can miss those of real films by about 2 eV either way. Silica's is 9.9 eV against a measured 8.9 (Afanas'ev and Stesmans, 2000).", "The quick quench leaves defects in some films, such as molecules of water, or silicon with under four anions."], "this_stack": {"electron_barrier_ev": -1.754, "hole_barrier_ev": 3.445, "r2scan_gap_at_one_k_point_ev": 0.421}, "mean_of_all_stacks": {"electron_barrier_ev": -1.094, "hole_barrier_ev": 2.785, "percent_with_a_gap": 93.75}, "partly_crystallised": false, "strongest_bragg_peak_of_the_cations": 0.193, "closest_pair_across_without_hydrogen": {"atoms": "Se–O", "angstrom": 2.77}, "hydrogens_on_no_anion": 0, "quench_ps": 15.0, "structure_from_learned_potential": {"lattice_angstrom": [[11.46, 0.0, 0.0], [-5.73, 9.924, 0.0], [0.0, 0.0, 25.04]], "sites_fractional": [["Mo", 0.1556, 0.6663, 0.0722], ["Se", 0.8255, 0.3353, 0.0049], ["Se", 0.8232, 0.3311, 0.1371], ["Mo", 0.3234, 0.0005, 0.0717], ["Se", 0.9904, 0.6673, 0.0056], ["Se", 0.9906, 0.6677, 0.1386], ["Mo", 0.158, 0.1662, 0.0719], ["Se", 0.8229, 0.8334, 0.0072], ["Se", 0.8245, 0.835, 0.1387], ["Mo", 0.3243, 0.5006, 0.0722], ["Se", 0.9925, 0.1668, 0.0051], ["Se", 0.9913, 0.167, 0.1378], ["Mo", 0.4911, 0.8339, 0.0718], ["Se", 0.1567, 0.5, 0.0067], ["Se", 0.1566, 0.4997, 0.1382], ["Mo", 0.4913, 0.3335, 0.0721], ["Se", 0.1568, 0.9994, 0.0053], ["Se", 0.1579, 0.0005, 0.1384], ["Mo", 0.6572, 0.6673, 0.073], ["Se", 0.325, 0.3345, 0.0059], ["Se", 0.3244, 0.3335, 0.1382], ["Mo", 0.8255, 0.0015, 0.0715], ["Se", 0.4909, 0.6667, 0.0058], ["Se", 0.4902, 0.6683, 0.1388], ["Mo", 0.6577, 0.1667, 0.0705], ["Se", 0.3222, 0.8319, 0.0064], ["Se", 0.3234, 0.8339, 0.1373], ["Mo", 0.8258, 0.5008, 0.0725], ["Se", 0.4897, 0.1672, 0.0051], ["Se", 0.4916, 0.1663, 0.1376], ["Mo", 0.9912, 0.834, 0.0721], ["Se", 0.6601, 0.5018, 0.0074], ["Se", 0.6581, 0.5, 0.1386], ["Mo", 0.9905, 0.3325, 0.0716], ["Se", 0.6579, 0.9994, 0.0051], ["Se", 0.6595, 0.0024, 0.1362], ["Sn", 0.9734, 0.9324, 0.5097], ["Sn", 0.2987, 0.7231, 0.8649], ["O", 0.2274, 0.0244, 0.3821], ["O", 0.887, 0.03, 0.4817], ["Sn", 0.6381, 0.636, 0.4699], ["Sn", 0.0862, 0.1485, 0.738], ["Sn", 0.634, 0.3509, 0.7414], ["O", 0.7993, 0.7437, 0.5224], ["Sn", 0.5889, 0.0343, 0.5833], ["O", 0.1074, 0.0238, 0.8721], ["Sn", 0.2575, 0.9884, 0.4595], ["Zr", 0.1738, 0.9219, 0.8184], ["O", 0.7278, 0.2804, 0.4294], ["O", 0.2939, 0.9037, 0.7455], ["O", 0.503, 0.7496, 0.3386], ["O", 0.0405, 0.7894, 0.6944], ["O", 0.7387, 0.8875, 0.2956], ["O", 0.7924, 0.1328, 0.2863], ["Sn", 0.6212, 0.6146, 0.6539], ["O", 0.6692, 0.1547, 0.8501], ["O", 0.468, 0.282, 0.6801], ["O", 0.1714, 0.3521, 0.7539], ["Sn", 0.7613, 0.9865, 0.6994], ["Zr", 0.4241, 0.6655, 0.5506], ["O", 0.5696, 0.7725, 0.49], ["O", 0.2873, 0.629, 0.7114], ["O", 0.2099, 0.019, 0.6329], ["O", 0.1631, 0.5868, 0.8059], ["Sn", 0.4276, 0.3555, 0.3863], ["O", 0.6927, 0.0218, 0.3844], ["O", 0.7966, 0.0126, 0.8755], ["O", 0.754, 0.7355, 0.8097], ["O", 0.6691, 0.509, 0.5958], ["Sn", 0.1884, 0.1733, 0.5933], ["O", 0.1856, 0.2459, 0.6656], ["O", 0.7291, 0.0547, 0.6324], ["O", 0.4431, 0.0485, 0.4213], ["Sn", 0.7043, 0.9446, 0.4544], ["O", 0.9829, 0.3449, 0.8399], ["O", 0.8383, 0.4779, 0.234], ["Sn", 0.4472, 0.4126, 0.8422], ["Sn", 0.31, 0.7077, 0.3553], ["Sn", 0.8425, 0.4879, 0.4257], ["Sn", 0.7768, 0.6102, 0.8685], ["O", 0.5309, 0.134, 0.7413], ["O", 0.2853, 0.6084, 0.4249], ["O", 0.683, 0.5381, 0.7125], ["O", 0.173, 0.7539, 0.3929], ["O", 0.1858, 0.8028, 0.8749], ["O", 0.0277, 0.8054, 0.57], ["O", 0.4519, 0.2664, 0.3281], ["Sn", 0.7705, 0.2208, 0.3555], ["O", 0.1852, 0.0899, 0.507], ["O", 0.8895, 0.5266, 0.8852], ["O", 0.503, 0.3155, 0.7977], ["O", 0.64, 0.2309, 0.5606], ["Sn", 0.5655, 0.3095, 0.6113], ["O", 0.3694, 0.044, 0.837], ["Zr", 0.158, 0.7088, 0.72], ["O", 0.9736, 0.1084, 0.8054], ["O", 0.0161, 0.4642, 0.4251], ["O", 0.2545, 0.3052, 0.8602], ["O", 0.961, 0.9529, 0.3539], ["O", 0.9921, 0.898, 0.7831], ["O", 0.3953, 0.0581, 0.5261], ["Zr", 0.2736, 0.8945, 0.5809], ["Sn", 0.9011, 0.9229, 0.8474], ["O", 0.4534, 0.5193, 0.5052], ["Sn", 0.3905, 0.0666, 0.3358], ["Sn", 0.2456, 0.4434, 0.6799], ["O", 0.6295, 0.7852, 0.7068], ["Zr", 0.1321, 0.4055, 0.388], ["O", 0.4448, 0.5258, 0.6979], ["O", 0.5225, 0.8959, 0.23], ["O", 0.7974, 0.3157, 0.769], ["O", 0.9439, 0.9942, 0.6931], ["O", 0.2591, 0.3366, 0.4196], ["Sn", 0.1099, 0.5443, 0.595], ["O", 0.3921, 0.2826, 0.5736], ["O", 0.2008, 0.5211, 0.3254], ["Sn", 0.8521, 0.6067, 0.5497], ["O", 0.816, 0.747, 0.6618], ["Sn", 0.9963, 0.885, 0.639], ["Sn", 0.3227, 0.3202, 0.5], ["Sn", 0.6626, 0.718, 0.3417], ["Sn", 0.1497, 0.65, 0.462], ["O", 0.4313, 0.8465, 0.5722], ["O", 0.405, 0.5466, 0.8086], ["O", 0.8828, 0.7885, 0.9029], ["O", 0.6386, 0.0474, 0.5027], ["Sn", 0.8851, 0.3409, 0.691], ["Sn", 0.595, 0.9483, 0.3032], ["Sn", 0.8472, 0.5773, 0.2998], ["O", 0.712, 0.3227, 0.6688], ["O", 0.2065, 0.5875, 0.5263], ["O", 0.7863, 0.5269, 0.7932], ["O", 0.0177, 0.7503, 0.2955], ["O", 0.5889, 0.5096, 0.8944], ["Zr", 0.4981, 0.0083, 0.8039], ["O", 0.6846, 0.0065, 0.7693], ["Sn", 0.4625, 0.6797, 0.7494], ["O", 0.1743, 0.303, 0.5445], ["O", 0.6904, 0.6041, 0.2915], ["Zr", 0.563, 0.175, 0.4788], ["O", 0.2307, 0.8254, 0.5027], ["O", 0.5657, 0.6947, 0.5985], ["O", 0.9859, 0.523, 0.7242], ["O", 0.5846, 0.1252, 0.319], ["O", 0.8641, 0.6452, 0.3817], ["O", 0.0459, 0.8675, 0.4517], ["O", 0.0517, 0.3928, 0.6479], ["Sn", 0.9516, 0.5043, 0.8129], ["O", 0.3844, 0.885, 0.3207], ["O", 0.2667, 0.554, 0.8965], ["O", 0.5554, 0.5482, 0.3949], ["O", 0.9627, 0.5996, 0.4875], ["O", 0.2763, 0.0327, 0.2701], ["O", 0.0385, 0.7118, 0.7869], ["Zr", 0.0402, 0.8417, 0.3667], ["Sn", 0.1892, 0.4276, 0.8318], ["O", 0.9628, 0.2342, 0.3646], ["O", 0.7308, 0.7929, 0.4152], ["Zr", 0.8677, 0.7079, 0.7464], ["O", 0.0736, 0.1479, 0.2624], ["O", 0.8291, 0.4187, 0.3453], ["Sn", 0.9185, 0.0685, 0.3112], ["O", 0.9214, 0.5071, 0.593], ["O", 0.4295, 0.7993, 0.7983], ["O", 0.4401, 0.0393, 0.6313], ["O", 0.9038, 0.1874, 0.7203], ["O", 0.446, 0.2768, 0.4559], ["O", 0.4745, 0.896, 0.8892], ["O", 0.1904, 0.7288, 0.6322], ["O", 0.9939, 0.0178, 0.5852], ["Sn", 0.834, 0.1695, 0.808], ["O", 0.2882, 0.5403, 0.6097], ["Sn", 0.3565, 0.0817, 0.7007], ["O", 0.2264, 0.0967, 0.7512], ["O", 0.7085, 0.4995, 0.4814], ["H", 0.1314, 0.1094, 0.2681], ["H", 0.44, 0.899, 0.2303], ["H", 0.2248, 0.9372, 0.2627], ["H", 0.8379, 0.3966, 0.2443], ["H", 0.4493, 0.9396, 0.9161], ["H", 0.1562, 0.1226, 0.8694], ["H", 0.7038, 0.9538, 0.8862], ["H", 0.6694, 0.1447, 0.8882]]}, "structure_after_r2scan": {"lattice_angstrom": [[11.46, 0.0, 0.0], [-5.73, 9.924, 0.0], [0.0, 0.0, 25.04]], "sites_fractional": [["Mo", 0.1794, 0.7188, 0.0704], ["Se", 0.8491, 0.3859, 0.0022], ["Se", 0.8481, 0.3827, 0.1333], ["Mo", 0.3483, 0.0547, 0.0696], ["Se", 0.0156, 0.7204, 0.0032], ["Se", 0.0132, 0.718, 0.137], ["Mo", 0.1819, 0.2195, 0.0692], ["Se", 0.8499, 0.8879, 0.0041], ["Se", 0.8482, 0.8872, 0.1364], ["Mo", 0.3483, 0.5529, 0.069], ["Se", 0.0161, 0.2191, 0.0021], ["Se", 0.0158, 0.22, 0.1357], ["Mo", 0.5158, 0.8851, 0.0695], ["Se", 0.181, 0.5547, 0.0039], ["Se", 0.181, 0.5514, 0.136], ["Mo", 0.5159, 0.3872, 0.0688], ["Se", 0.1811, 0.052, 0.0032], ["Se", 0.1819, 0.0538, 0.1363], ["Mo", 0.6824, 0.7202, 0.0695], ["Se", 0.3485, 0.3866, 0.0026], ["Se", 0.349, 0.3865, 0.1354], ["Mo", 0.8496, 0.0543, 0.0693], ["Se", 0.5153, 0.7184, 0.0027], ["Se", 0.5149, 0.7181, 0.1356], ["Mo", 0.6805, 0.2185, 0.0678], ["Se", 0.3468, 0.886, 0.0047], ["Se", 0.3485, 0.887, 0.1355], ["Mo", 0.8499, 0.5529, 0.0694], ["Se", 0.5134, 0.2198, 0.002], ["Se", 0.5166, 0.2212, 0.1354], ["Mo", 0.0152, 0.8858, 0.0701], ["Se", 0.6851, 0.5551, 0.0038], ["Se", 0.6827, 0.5529, 0.1358], ["Mo", 0.0157, 0.3849, 0.0686], ["Se", 0.6815, 0.0513, 0.0024], ["Se", 0.6823, 0.0542, 0.1347], ["Sn", 0.97, 0.9208, 0.5078], ["Sn", 0.29, 0.7018, 0.866], ["O", 0.2399, 0.0372, 0.3897], ["O", 0.8841, 0.0209, 0.4825], ["Sn", 0.6343, 0.6267, 0.4709], ["Sn", 0.076, 0.1317, 0.7379], ["Sn", 0.6265, 0.335, 0.7427], ["O", 0.7967, 0.7338, 0.5228], ["Sn", 0.5785, 0.0196, 0.5847], ["O", 0.0936, 0.0024, 0.872], ["Sn", 0.2578, 0.9804, 0.4633], ["Zr", 0.1634, 0.9034, 0.8201], ["O", 0.7293, 0.2752, 0.4321], ["O", 0.2843, 0.887, 0.7456], ["O", 0.5073, 0.745, 0.3415], ["O", 0.0332, 0.7736, 0.6945], ["O", 0.7442, 0.8829, 0.2995], ["O", 0.7916, 0.1257, 0.2891], ["Sn", 0.6131, 0.6018, 0.6543], ["O", 0.6544, 0.1272, 0.8523], ["O", 0.4594, 0.2647, 0.6805], ["O", 0.1589, 0.3346, 0.7531], ["Sn", 0.7523, 0.9706, 0.7008], ["Zr", 0.4157, 0.6517, 0.5505], ["O", 0.5646, 0.7615, 0.4904], ["O", 0.2772, 0.6095, 0.7115], ["O", 0.2023, 0.0042, 0.6332], ["O", 0.1515, 0.5666, 0.806], ["Sn", 0.4262, 0.3441, 0.3877], ["O", 0.6902, 0.0162, 0.3871], ["O", 0.7892, 0.9985, 0.8748], ["O", 0.7409, 0.7156, 0.8088], ["O", 0.6645, 0.4982, 0.5953], ["Sn", 0.1807, 0.1574, 0.5929], ["O", 0.1753, 0.2289, 0.665], ["O", 0.7168, 0.0373, 0.6341], ["O", 0.4465, 0.0354, 0.4246], ["Sn", 0.7006, 0.9351, 0.4559], ["O", 0.9717, 0.3266, 0.8414], ["O", 0.8354, 0.4752, 0.2342], ["Sn", 0.4315, 0.388, 0.8437], ["Sn", 0.3154, 0.703, 0.3565], ["Sn", 0.8411, 0.4847, 0.4244], ["Sn", 0.7622, 0.5905, 0.8691], ["O", 0.5226, 0.1178, 0.7425], ["O", 0.2867, 0.6044, 0.4267], ["O", 0.6727, 0.5207, 0.712], ["O", 0.1829, 0.7564, 0.3929], ["O", 0.1765, 0.7815, 0.8738], ["O", 0.0229, 0.7894, 0.571], ["O", 0.4495, 0.2544, 0.3293], ["Sn", 0.7707, 0.2149, 0.3576], ["O", 0.182, 0.0799, 0.5097], ["O", 0.8773, 0.5089, 0.8846], ["O", 0.4888, 0.2976, 0.7959], ["O", 0.633, 0.2169, 0.5633], ["Sn", 0.5611, 0.3005, 0.6126], ["O", 0.3591, 0.0264, 0.8373], ["Zr", 0.1497, 0.6913, 0.7209], ["O", 0.962, 0.0894, 0.8046], ["O", 0.016, 0.4628, 0.4222], ["O", 0.2376, 0.2798, 0.8586], ["O", 0.9719, 0.9566, 0.3554], ["O", 0.9801, 0.8781, 0.7835], ["O", 0.3927, 0.0468, 0.5285], ["Zr", 0.2643, 0.8774, 0.5832], ["Sn", 0.8878, 0.903, 0.8476], ["O", 0.4505, 0.5084, 0.5064], ["Sn", 0.3936, 0.0571, 0.342], ["Sn", 0.2361, 0.4261, 0.6795], ["O", 0.6177, 0.7695, 0.7064], ["Zr", 0.1336, 0.3999, 0.3885], ["O", 0.4352, 0.5083, 0.6968], ["O", 0.539, 0.8912, 0.2305], ["O", 0.79, 0.2981, 0.7703], ["O", 0.9345, 0.9776, 0.6928], ["O", 0.2599, 0.3304, 0.4211], ["Sn", 0.1012, 0.5265, 0.5944], ["O", 0.3869, 0.2716, 0.575], ["O", 0.206, 0.5166, 0.3268], ["Sn", 0.8487, 0.5955, 0.5494], ["O", 0.8081, 0.7313, 0.6623], ["Sn", 0.9887, 0.8696, 0.6393], ["Sn", 0.3202, 0.3102, 0.5015], ["Sn", 0.665, 0.7118, 0.3439], ["Sn", 0.1473, 0.644, 0.4613], ["O", 0.4237, 0.8319, 0.572], ["O", 0.3939, 0.5236, 0.808], ["O", 0.8637, 0.7686, 0.9033], ["O", 0.6371, 0.0374, 0.5053], ["Sn", 0.8766, 0.3233, 0.6921], ["Sn", 0.5993, 0.9435, 0.3041], ["Sn", 0.8449, 0.5721, 0.2997], ["O", 0.7054, 0.3094, 0.6698], ["O", 0.1981, 0.5739, 0.5257], ["O", 0.7761, 0.508, 0.7924], ["O", 0.0127, 0.7433, 0.2927], ["O", 0.5755, 0.4799, 0.8948], ["Zr", 0.4862, 0.9871, 0.805], ["O", 0.6754, 0.9905, 0.7706], ["Sn", 0.4524, 0.659, 0.75], ["O", 0.1692, 0.2913, 0.5451], ["O", 0.6835, 0.5927, 0.2943], ["Zr", 0.5642, 0.1666, 0.4809], ["O", 0.2269, 0.8145, 0.5041], ["O", 0.5592, 0.6815, 0.598], ["O", 0.9763, 0.5063, 0.7236], ["O", 0.5853, 0.1201, 0.3208], ["O", 0.8743, 0.6459, 0.3805], ["O", 0.0488, 0.8624, 0.45], ["O", 0.0416, 0.3758, 0.6474], ["Sn", 0.9427, 0.4879, 0.8134], ["O", 0.3891, 0.8795, 0.3204], ["O", 0.2571, 0.5309, 0.8955], ["O", 0.5531, 0.5378, 0.3966], ["O", 0.9602, 0.593, 0.4867], ["O", 0.2282, 0.9896, 0.2921], ["O", 0.0286, 0.6937, 0.7867], ["Zr", 0.0606, 0.8522, 0.3605], ["Sn", 0.1762, 0.4062, 0.8316], ["O", 0.9631, 0.2303, 0.366], ["O", 0.7318, 0.7853, 0.4173], ["Zr", 0.8586, 0.69, 0.7463], ["O", 0.0756, 0.1503, 0.2627], ["O", 0.8166, 0.4085, 0.3461], ["Sn", 0.9222, 0.0653, 0.3115], ["O", 0.9134, 0.4898, 0.5907], ["O", 0.4145, 0.7775, 0.7971], ["O", 0.4281, 0.0153, 0.634], ["O", 0.8947, 0.1697, 0.7198], ["O", 0.4455, 0.2671, 0.4579], ["O", 0.4675, 0.872, 0.8874], ["O", 0.1815, 0.7093, 0.6325], ["O", 0.9866, 0.0005, 0.5844], ["Sn", 0.8228, 0.1505, 0.8114], ["O", 0.2805, 0.5243, 0.6091], ["Sn", 0.3487, 0.0662, 0.702], ["O", 0.2149, 0.0784, 0.7508], ["O", 0.7063, 0.4914, 0.4809], ["H", 0.1306, 0.1078, 0.2657], ["H", 0.453, 0.8862, 0.226], ["H", 0.2184, 0.9268, 0.2641], ["H", 0.7804, 0.3791, 0.2392], ["H", 0.4542, 0.9157, 0.9182], ["H", 0.1427, 0.1016, 0.8713], ["H", 0.6983, 0.948, 0.8891], ["H", 0.6599, 0.182, 0.8828]]}, "definitions": "The barrier for holes is the channel's valence edge less the insulator's, and that for electrons is the insulator's conduction edge less the channel's. By our own rule, the glass's valence edge passes over one filled level for every 20 anions, which in oxides usually puts it 0.2 to 0.7 eV under the highest, and with nitrogen can put it further. Its conduction edge passes over up to as many empty levels that are spread over fewer than ten atoms.", "run_times": ["r²SCAN and HSE06 on the channel in our DFT code, 2 runs (3 to 12 atoms): 10 to 58 s each on 16 vCPUs (AMD EPYC).", "melt, quench and vibrations of the glass with PET-MAD, 6 runs (105 atoms): 1,659 to 2,196 s each on 4 vCPUs (AMD EPYC).", "r²SCAN relaxation of the glass in our DFT code, 6 runs (105 atoms): 96 to 334 s each on 16 vCPUs (AMD EPYC, Intel Xeon).", "levels of the glass in our DFT code, once with HSE06 and twice with dielectric-dependent PBE0, 6 runs (105 atoms): 301 to 720 s each on 16 vCPUs (AMD EPYC, Intel Xeon).", "melt and quench of the film with PET-MAD, 16 runs (147 atoms): 1,055 to 3,185 s each on 4 vCPUs (AMD EPYC, Intel Xeon).", "relaxation of the sheet on the film with PET-MAD and D3, 16 runs (183 atoms): 414 to 853 s each on 4 vCPUs (AMD EPYC).", "r²SCAN+rVV10 relaxation of the stack in our DFT code, 16 runs (183 atoms): 95 to 271 s each on 16 vCPUs (AMD EPYC, Intel Xeon)."]}